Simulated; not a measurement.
{"formula": "WO(P2O7)", "space_group": "C2/m", "property": "point defect", "of": {"defect": "interstitial Li"}, "method": {"name": "HSE06 supercell at one k-point, with the atoms held where r²SCAN+rVV10 left them after a search in PBEsol, and corrected for its size", "program": "VASP 6.6.1, with our DFT code for the band gap and the permittivities, and pydefect 0.10.1 for the correction"}, "notes": ["Charges from +1 to −1 were calculated, in a supercell of 88 atoms whose images lie 9.5 Å apart. There, at one mean-value k-point, away from Γ, VASP relaxed six defect structures with PBEsol, and then, with r²SCAN+rVV10, the best at each charge that the defect held. A relaxation stops, often at its first step in the second functional, once it is predicted to gain under 4 meV more in the first or 8 meV in the second, and that gain is counted. One that runs out of steps may have up to 50 meV left. The size correction (after Kumagai and Oba) uses a static permittivity of 4.6 to 14.0 by axis.", "Only its likeliest places were calculated, so a lower one may have been missed. Only the nearest neighbours are listed, so longer bonds may be left out.", "In such a compound of W, HSE06's gap may be too wide as well as too narrow, and the levels' depths err with it.", "The remaining notes are on the crystal's structure and ground state.", "The gap in r²SCAN+rVV10 is typically 20 to 30% too narrow, by our tests."], "caution": "Some of these results are doubtful; see the notes after them.", "structure": {"cell": {"a": 15.392, "b": 5.148, "c": 6.901, "beta": 102.55}, "sites": [["W", "4i", 0.0996, 0, 0.2943], ["P", "4i", 0.3365, 0, 0.9531], ["P", "4i", 0.3406, 0, 0.3866], ["O", "4i", 0.0126, 0, 0.7554], ["O", "4i", 0.2424, 0, 0.3611], ["O", "4i", 0.24, 0, 0.8814], ["O", "4i", 0.3733, 0, 0.1872], ["O", "8j", 0.112, 0.2648, 0.1089], ["O", "8j", 0.1142, 0.2621, 0.5012]], "relaxed_in": "r²SCAN+rVV10", "starting_structure": "a calculated one from the Materials Project"}, "values": {"host_band_gap_eV": 3.59, "stable_charges": [1, 0], "further_charges_may_be_stable": true, "transition_levels": [{"charges": "+1/0", "above_valence_band_eV": null, "below_conduction_band_eV": null}]}, "ground_state": {"method": "r²SCAN+rVV10", "program": "our DFT code", "energy_above_hull_meV_per_atom": 0, "magnetic_order": "none"}, "notes_on_the_results": {"notes": ["VASP then ran HSE06 on two of the defect's structures and on the perfect cell, with the atoms held. Those are the states that were stable in r²SCAN or might become so, and the hybrid hasn't tested any other charge. The valence-band top is the perfect cell's highest level, moved by r²SCAN's step from its k-point to the true top, and the gap of 3.6 eV is HSE06's by our DFT code. These values leave out spin–orbit coupling, which hardly changes the ground state's gap.", "As the Fermi level rises through the gap, the defect's charge goes from +1 to 0. (+1/0) isn't settled: at a charge of 0, the study in r²SCAN, with self-interaction taken out, traps its electron, and the hybrid binds it less than that study does, and by under 0.6 eV if at all, on a structure from that study. It isn't known whether the defect can turn negative.", "Counting from the valence-band top, the study from r²SCAN+rVV10's energies, in the same gap, has (+1/0) at 2.60 eV. That study's energy at a charge of 0 isn't plain r²SCAN's, whose self-interaction tends to spread a carrier. The trapped electron's energy is taken from its orbital, as calculated in the same structure without that carrier.", "At a charge of +1, it has 4 O at 1.83 to 2.07 Å.", "With self-interaction taken out, the study in r²SCAN traps an electron 0.99 eV from the conduction-band bottom, at a charge of 0. Methods can differ by half an eV or more on such a carrier, even on one structure.", "These further numbers aren't settled. A state at a charge of 0 isn't counted, since a carrier is bound less than in r²SCAN with its self-interaction taken out. If it is counted, then by HSE06's own states, at +1 and 0, (+1/0) lies 0.58 eV below the conduction-band bottom.", "No starting structure put a second electron into the first one's distortion, so a state with two may lie lower than any here, which would deepen its level or add one."], "on_the_method": {"known_error": "This sort of defect wasn't checked systematically, but donors' levels deeper than 0.1 eV were 0.3 eV from measured ones on average, and anion vacancies' 0.5 eV."}}, "run_times": {"this_property": ["Our DFT code, r²SCAN single point (22 atoms, 48 k-points): 15 s on 4 vCPUs (AMD EPYC).", "Our DFT code, r²SCAN single point (22 atoms, 144 k-points): 9 s on 16 vCPUs (AMD EPYC).", "Our DFT code, r²SCAN single point with band energies, 2 runs (22 atoms, 48 k-points): 7 s (bands at 38 k-points) and 10 s (bands at 78 k-points) on 16 vCPUs (AMD EPYC).", "Our DFT code, HSE06 single point with band energies (22 atoms, 48 k-points, bands at 2 k-points): 2.2 min on 16 vCPUs (AMD EPYC).", "Our DFT code, r²SCAN single point with band energies (22 atoms, 100 k-points, bands at 4 k-points): 8 s on 16 vCPUs (AMD EPYC).", "Our DFT code, r²SCAN DFPT Γ-point phonons, permittivity and Born charges with their ground state (22 atoms, 72 k-points, further k-points of its own for the field's response): 71 s on 16 vCPUs (AMD EPYC).", "pydefect, finite-size charge corrections, 14 runs: 2 to 4 s each on 4 vCPUs (AMD EPYC), summing to 44 s.", "Its runs, timed or not, include those on the perfect crystal, and the semilocal search for the defect's structures."]}}